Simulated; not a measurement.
{"material": "amorphous Y₀.₉Hf₀.₁O₁.₅₅ on InAs", "family": "amorphous insulators on silicon, germanium and other cubic channels", "design": {"channel": "InAs", "host": "Y", "guest": "Hf", "share": 0.1, "nitrogen": 0}, "what": "one cell of amorphous Y₀.₉Hf₀.₁O₁.₅₅", "formula": "Hf4Y36O62", "method": "Quenched from the melt with the learned potential PET-MAD, which also gave the vibrations, and relaxed with its cell in r²SCAN (our DFT code). The gap with vibrations is from one snapshot, so its difference from the gap at rest is noisy. A gap is at Γ. It passes over one filled level for every 20 anions, and up to as many empty ones that are spread over fewer than ten atoms. The optical permittivity is from r²SCAN in VASP.", "check_against_measurements": {"summary": "This method failed its check, against internal photoemission from one group on 12 channels and photoemission from seven groups on silicon. Between channels, a change in the insulator's conduction edge over the channel's valence edge was 0.68 eV off (root mean square), where 0.5 was allowed and predicting no change gives 0.70. A change of insulator was 0.69 eV off for electrons, against 0.64, and 0.87 for holes, against 0.92. Without silica, both were about twice as far off as predicting no change. Against internal photoemission, the conduction edges of insulators other than silica lay 0.5 eV too low on silicon, on average, and 0.5 eV too high on germanium. Barriers for holes were 0.7 eV too high on average, and Al₂O₃'s and HfO₂'s on silicon 0.9 to 2.3 eV too high. Nine of the alloy channels weren't compared, SiGe among them. The channel's gap, which the barrier for electrons subtracts, is unchecked, as are the density, the permittivity and the bonds.", "properties": {}}, "caveats": ["By our own rule, a cell is partly crystallised if its cations' strongest Bragg peak is over half a perfect crystal's. Glassy ones have 0.15 to 0.4 of it, and some lie between.", "The hybrid's gaps of these glasses can miss those of real films by about 2 eV either way. Silica's is 9.9 eV against a measured 8.9 (Afanas'ev and Stesmans, 2000)."], "quench_ps": 14.1, "partly_crystallised": false, "density_g_cm3": 5.522, "optical_permittivity_zz": 3.861, "gap_ev": {"r2scan": 4.083, "hse06": 5.059, "dielectric_dependent_pbe0": 5.873, "dielectric_dependent_pbe0_with_vibrations": 5.558}, "cations": {"Hf": {"anions_around": 6.0, "median_bond_angstrom": 2.081}, "Y": {"anions_around": 6.417, "median_bond_angstrom": 2.312}}, "largest_force_left_ev_angstrom": 0.024, "structure_from_learned_potential": {"lattice_angstrom": [[11.387, 0.0, 0.0], [0.0, 11.387, 0.0], [0.0, 0.0, 11.387]], "sites_fractional": [["O", 0.6719, 0.5431, 0.1908], ["O", 0.9803, 0.6139, 0.8289], ["Y", 0.8161, 0.0381, 0.4706], ["O", 0.8849, 0.5851, 0.5641], ["Y", 0.8077, 0.5193, 0.7546], ["Y", 0.2761, 0.6651, 0.5079], ["O", 0.4541, 0.487, 0.1236], ["Y", 0.662, 0.2443, 0.7089], ["O", 0.0058, 0.868, 0.7891], ["O", 0.6797, 0.8917, 0.5056], ["Y", 0.8646, 0.0135, 0.8587], ["O", 0.2825, 0.4983, 0.8642], ["Y", 0.6508, 0.7229, 0.909], ["O", 0.4877, 0.3001, 0.6574], ["O", 0.4295, 0.002, 0.2801], ["Y", 0.1078, 0.5151, 0.9603], ["Y", 0.7573, 0.133, 0.1444], ["Y", 0.5217, 0.6073, 0.2798], ["O", 0.5706, 0.2113, 0.135], ["Y", 0.296, 0.4025, 0.214], ["O", 0.44, 0.7628, 0.5538], ["Y", 0.5568, 0.1157, 0.9592], ["Y", 0.5356, 0.1698, 0.3345], ["Hf", 0.9341, 0.2273, 0.6447], ["O", 0.7721, 0.4794, 0.9467], ["O", 0.6654, 0.4472, 0.646], ["O", 0.3804, 0.5101, 0.6404], ["O", 0.2507, 0.0268, 0.7856], ["O", 0.2263, 0.544, 0.1088], ["O", 0.792, 0.322, 0.1364], ["Y", 0.3779, 0.6155, 0.9925], ["O", 0.8717, 0.7204, 0.3097], ["O", 0.5187, 0.5614, 0.8556], ["Y", 0.5475, 0.6119, 0.6368], ["O", 0.9144, 0.9293, 0.0403], ["O", 0.888, 0.4422, 0.3307], ["O", 0.0226, 0.656, 0.1053], ["O", 0.9089, 0.9682, 0.2832], ["O", 0.0113, 0.1273, 0.7774], ["O", 0.7153, 0.1078, 0.3279], ["Y", 0.9872, 0.3032, 0.2205], ["Y", 0.1829, 0.4117, 0.6975], ["Y", 0.9791, 0.7653, 0.9562], ["Hf", 0.4343, 0.4035, 0.7993], ["O", 0.1361, 0.5727, 0.5988], ["O", 0.3624, 0.5321, 0.3776], ["O", 0.1293, 0.3757, 0.3301], ["Y", 0.5, 0.9022, 0.4336], ["O", 0.1293, 0.8721, 0.2154], ["Y", 0.1105, 0.9842, 0.652], ["Y", 0.1649, 0.2008, 0.4422], ["O", 0.5737, 0.3477, 0.3898], ["O", 0.5534, 0.3096, 0.8917], ["O", 0.8375, 0.3241, 0.7608], ["O", 0.5138, 0.071, 0.5208], ["O", 0.0368, 0.3461, 0.5728], ["O", 0.9559, 0.1634, 0.0806], ["O", 0.147, 0.8119, 0.5533], ["Y", 0.732, 0.4188, 0.4554], ["Y", 0.7709, 0.723, 0.4719], ["O", 0.4686, 0.7905, 0.9575], ["O", 0.5336, 0.0803, 0.7706], ["O", 0.2477, 0.268, 0.0784], ["Hf", 0.1837, 0.7036, 0.1764], ["O", 0.2679, 0.2951, 0.5691], ["O", 0.198, 0.7456, 0.9819], ["Y", 0.8827, 0.3135, 0.952], ["O", 0.9131, 0.8466, 0.5331], ["Y", 0.0326, 0.502, 0.4408], ["Y", 0.2878, 0.9096, 0.9281], ["O", 0.781, 0.0684, 0.6793], ["Y", 0.2939, 0.112, 0.1762], ["O", 0.3457, 0.2442, 0.3269], ["O", 0.752, 0.156, 0.9351], ["O", 0.2438, 0.0565, 0.5371], ["O", 0.3659, 0.7276, 0.1817], ["Y", 0.0085, 0.7164, 0.6591], ["O", 0.6251, 0.5937, 0.4559], ["O", 0.999, 0.1024, 0.5269], ["Y", 0.4889, 0.8819, 0.1403], ["O", 0.7902, 0.2458, 0.5378], ["Y", 0.03, 0.8297, 0.3815], ["O", 0.1117, 0.1292, 0.2635], ["O", 0.9934, 0.4213, 0.0793], ["O", 0.7946, 0.7178, 0.0387], ["O", 0.6984, 0.6923, 0.7219], ["O", 0.4012, 0.0231, 0.0318], ["Y", 0.6198, 0.3974, 0.0685], ["Y", 0.8547, 0.5524, 0.1521], ["Y", 0.3729, 0.1355, 0.6587], ["Y", 0.6363, 0.9431, 0.6887], ["O", 0.5999, 0.7956, 0.2802], ["Hf", 0.0316, 0.0127, 0.15], ["O", 0.1663, 0.0277, 0.0306], ["O", 0.7143, 0.8946, 0.8508], ["O", 0.1368, 0.6629, 0.3497], ["O", 0.0692, 0.3534, 0.8556], ["Y", 0.7794, 0.8436, 0.1833], ["Y", 0.4153, 0.3834, 0.4909], ["O", 0.3065, 0.2742, 0.8023], ["Y", 0.1716, 0.1923, 0.9087], ["O", 0.6546, 0.9699, 0.0942]]}, "structure_after_r2scan": {"lattice_angstrom": [[11.556, 0.103, 0.1], [0.103, 11.535, 0.079], [0.1, 0.079, 11.072]], "sites_fractional": [["O", 0.6782, 0.5206, 0.2193], ["O", 0.9755, 0.6189, 0.8372], ["Y", 0.8202, 0.0319, 0.4688], ["O", 0.8942, 0.5885, 0.5711], ["Y", 0.8081, 0.5187, 0.7496], ["Y", 0.2748, 0.6621, 0.5062], ["O", 0.4616, 0.4937, 0.1197], ["Y", 0.6628, 0.2541, 0.7085], ["O", 0.0074, 0.8716, 0.7927], ["O", 0.6798, 0.8889, 0.5067], ["Y", 0.8634, 0.0149, 0.8543], ["O", 0.2808, 0.4984, 0.8649], ["Y", 0.6543, 0.728, 0.9046], ["O", 0.4877, 0.3018, 0.6575], ["O", 0.4289, 0.9995, 0.2814], ["Y", 0.1062, 0.5176, 0.962], ["Y", 0.7618, 0.1284, 0.1424], ["Y", 0.5215, 0.6081, 0.2805], ["O", 0.5764, 0.2122, 0.1401], ["Y", 0.3004, 0.4013, 0.2095], ["O", 0.4363, 0.7539, 0.5463], ["Y", 0.5555, 0.1205, 0.9652], ["Y", 0.5348, 0.1612, 0.3375], ["Hf", 0.931, 0.2282, 0.6351], ["O", 0.7699, 0.4791, 0.9533], ["O", 0.6683, 0.4464, 0.6403], ["O", 0.379, 0.5074, 0.6379], ["O", 0.2471, 0.0321, 0.7868], ["O", 0.2293, 0.5452, 0.1079], ["O", 0.7968, 0.3112, 0.145], ["Y", 0.3781, 0.6187, 0.9862], ["O", 0.8657, 0.7235, 0.3155], ["O", 0.5138, 0.5619, 0.8464], ["Y", 0.5434, 0.6071, 0.639], ["O", 0.9087, 0.9366, 0.0449], ["O", 0.8959, 0.4457, 0.3291], ["O", 0.0243, 0.6548, 0.1079], ["O", 0.9118, 0.9696, 0.2887], ["O", 0.0065, 0.1302, 0.7756], ["O", 0.7052, 0.0792, 0.3245], ["Y", 0.9915, 0.3044, 0.2203], ["Y", 0.1837, 0.4093, 0.6984], ["Y", 0.9752, 0.77, 0.963], ["Hf", 0.4304, 0.4014, 0.802], ["O", 0.1369, 0.5712, 0.602], ["O", 0.3639, 0.5311, 0.3734], ["O", 0.1343, 0.377, 0.3258], ["Y", 0.503, 0.8955, 0.433], ["O", 0.1235, 0.8687, 0.2117], ["Y", 0.1114, 0.9861, 0.6503], ["Y", 0.1649, 0.205, 0.444], ["O", 0.5715, 0.3368, 0.3895], ["O", 0.554, 0.3143, 0.8954], ["O", 0.8388, 0.3271, 0.7566], ["O", 0.5112, 0.0603, 0.528], ["O", 0.0419, 0.3418, 0.5689], ["O", 0.9657, 0.1663, 0.0729], ["O", 0.1463, 0.8117, 0.5536], ["Y", 0.7259, 0.4217, 0.4325], ["Y", 0.7704, 0.72, 0.4902], ["O", 0.472, 0.7914, 0.9503], ["O", 0.5333, 0.0906, 0.7747], ["O", 0.2458, 0.2673, 0.08], ["Hf", 0.1855, 0.7038, 0.174], ["O", 0.2709, 0.2941, 0.5698], ["O", 0.1999, 0.7489, 0.979], ["Y", 0.8854, 0.3134, 0.9508], ["O", 0.9104, 0.8469, 0.5394], ["Y", 0.0356, 0.5023, 0.4405], ["Y", 0.2874, 0.9123, 0.9279], ["O", 0.7782, 0.0767, 0.6749], ["Y", 0.2922, 0.1105, 0.181], ["O", 0.3471, 0.2415, 0.3261], ["O", 0.7525, 0.1584, 0.9346], ["O", 0.2448, 0.0613, 0.538], ["O", 0.3634, 0.7306, 0.1792], ["Y", 0.0118, 0.7181, 0.6645], ["O", 0.6264, 0.5959, 0.4551], ["O", 1.0, 0.1008, 0.5231], ["Y", 0.4874, 0.8823, 0.1348], ["O", 0.7947, 0.2506, 0.5228], ["Y", 0.024, 0.8234, 0.3811], ["O", 0.1104, 0.1282, 0.2654], ["O", 0.9878, 0.4248, 0.0781], ["O", 0.7897, 0.722, 0.0456], ["O", 0.6993, 0.6849, 0.7145], ["O", 0.3995, 0.0255, 0.0302], ["Y", 0.6255, 0.3941, 0.0764], ["Y", 0.8531, 0.5554, 0.1534], ["Y", 0.3717, 0.138, 0.6617], ["Y", 0.6332, 0.9588, 0.6858], ["O", 0.5957, 0.7925, 0.273], ["Hf", 0.0323, 0.0153, 0.1516], ["O", 0.1693, 0.0276, 0.0336], ["O", 0.7204, 0.8914, 0.8414], ["O", 0.1359, 0.6608, 0.351], ["O", 0.0696, 0.3554, 0.8567], ["Y", 0.7731, 0.8505, 0.1914], ["Y", 0.4145, 0.3814, 0.4882], ["O", 0.3062, 0.2745, 0.8076], ["Y", 0.1665, 0.1915, 0.9115], ["O", 0.6494, 0.9721, 0.0886]]}, "run_times": ["r²SCAN and HSE06 on the channel's crystal in our DFT code (8 atoms): 52 s on 16 vCPUs (AMD EPYC).", "melt, quench and vibrations of the glass with PET-MAD, 6 runs (102 atoms): 1,525 to 1,653 s each on 4 vCPUs (AMD EPYC).", "r²SCAN relaxation of the glass in our DFT code, 6 runs (102 atoms): 103 to 610 s each on 16 vCPUs (AMD EPYC, Intel Xeon).", "levels of the glass in our DFT code, once with HSE06 and twice with dielectric-dependent PBE0, 6 runs (102 atoms): 237 to 523 s each on 16 vCPUs (AMD EPYC).", "melt and quench of the insulator on the channel with PET-MAD, 10 runs (248 atoms): 1,187 to 2,760 s each on 16 vCPUs (AMD EPYC).", "r²SCAN relaxation of the stack in our DFT code, 10 runs (248 atoms): 306 to 734 s each on 16 vCPUs (AMD EPYC, Intel Xeon)."]}